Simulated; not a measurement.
{"formula": "Ca3CuAl3Si2", "space_group": "P-62m", "property": "optical response and colour of a metal", "method": {"name": "r²SCAN", "program": "dft", "known_error": "In our tests on 21 metals, its reflectance near 633 nm missed the measured one by 4 percentage points in the median, but by 19 to 28 in copper, TiN and AuAl₂, and in an earlier test by 38 in VN."}, "notes": ["The spectrum is that of independent particles, without local fields or spin–orbit coupling. The free electrons' damping isn't calculated, but taken as 0.1 eV. The transitions between bands are smeared by 0.1 eV, and their lifetimes, which would smooth peaks and dips, are left out.", "A reflectance is a flat surface's at normal incidence, and the colour is that of its mirror reflection in daylight. They and ε are means over polarisations. The film is free-standing and has that mean ε, and the sunlight is AM1.5G. The sphere is far smaller than the wavelength, and a value for a range is a mean over photon energy.", "The lowest plasmon is taken as the first energy at which ε₁ rises through zero with an ε₂ under 2, or under 5 if that zero is sharp. The strongest peak of energy loss can lie far higher. Over 8 eV ε₁ often grazes zero, so the plasmon can be many eV wide, and another zero could have counted. Its energy hasn't been tested against measurement."], "structure": {"cell": {"a": 6.894, "c": 4.342}, "sites": [["Ca", "3f", 0.4201, 0, 0], ["Cu", "1a", 0, 0, 0], ["Al", "3g", 0.7632, 0, 0.5], ["Si", "2d", "1/3", "2/3", 0.5]], "relaxed_in": "r²SCAN", "starting_structure": "a calculated one from the Alexandria database"}, "values": {"unscreened_plasma_energy_of_free_electrons_eV": 2.44, "least_unscreened_plasma_energy_over_polarisations_eV": 2.26, "polarisation_of_plasmon_and_onset": "across c", "lowest_plasmon_eV": 13.84, "interband_onset_eV": null, "reflectance_percent": {"450 nm": 54, "550 nm": 60, "633 nm": 60, "650 nm": 60}, "permittivity_at_633_nm": {"ε1": -0.25, "ε2": 30}, "interband_ε2": {"0.5 eV": 11, "0.75 eV": 13, "1 eV": 33, "1.25 eV": 38, "1.5 eV": 28, "2 eV": 27, "3 eV": 16, "5 eV": 6.3}, "plasmonic_quality_−ε1/ε2_at_633_nm": 0.01, "colour_CIELAB": {"L*": 81, "a*": -1, "b*": 4, "C*": 4}, "sunlight_absorbed_by_an_opaque_piece_percent": 44, "daylight_through_a_10_nm_film_percent": 18, "width_of_hyperbolic_range_eV": 0.0, "absorption_of_a_small_sphere_in_water_um2_per_um3": {"400 to 700 nm": 14, "700 to 1350 nm": 3.6}, "mean_interband_ε2_from_800_to_2500_nm": 26}, "ground_state": {"method": "r²SCAN", "program": "dft", "energy_above_hull_meV_per_atom": 15, "magnetic_order": "none"}, "notes_on_the_results": {"notes": ["The free electrons' plasma energy is 2.44 eV (2.5 across c and 2.3 along c). The plasmon is given for light polarised across c, where the crystal conducts best. That polarisation's ε₁ first rises through zero at 0.40 eV, but with an ε₂ of 24 that is too damped to count as a plasmon. The lowest zero that is sharp, or has little loss, is the plasmon at 13.84 eV.", "Up to 8 eV, the mean ε₂ of the transitions between bands has local peaks of 41 at 1.2 eV and 33 at 1.9 eV. For light polarised across c, the ε₂ of the transitions between bands is already over 1 at 0.3 eV, the lowest energy that is looked at, so no onset is given. A clear window, in which it stays under 1 just above the plasmon, is looked for only where the plasmon lies under 5 eV.", "At 633 nm, by axis, ε is 0.65 + 30i across c and −2.1 + 29i along c.", "The absorption of a small sphere of it in water has no strong, clear peak between 0.5 and 5 eV, but rises to 89 μm² per μm³ by 5 eV. The sphere's plasmon needs ε₁ near −3.5 and a small ε₂.", "From 3.00 eV to 4.49 eV, ε₁ is negative for one polarisation and positive for another, and that is the widest of several such stretches. But to count as hyperbolic it has to be larger in size than ε₂ in both, and no such range is 0.05 eV wide. Within that stretch it comes nearest at 3.64 eV, where ε is −9.5 + 11i across c and 3.4 + 8.0i along c."]}, "run_times": {"this_property": ["r²SCAN single point with independent-particle optics (9 atoms, 490 k-points, 101 bands, k·p interpolation between the k-points): 68 s on 4 vCPUs (AMD EPYC)."]}}